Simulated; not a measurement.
{"formula": "Sc13Ni2", "space_group": "P-1", "property": "Bader charges", "method": {"name": "r²SCAN, with Bader's analysis of the density", "program": "our DFT code", "known_error": "In our tests on over 100 crystals, our DFT code's and VASP's mean charges of an element differed by 0.01 e in the median, and by about 0.3 e at most, in perchlorates, where our DFT code's match a calculation with all the electrons."}, "notes": ["Sites are numbered by element in the order of the structure's list, and are given only where an element's atoms differ by 0.05 e or more.", "A Bader charge is not an oxidation state: in a salt it's usually smaller, and in an alloy it also counts how the atoms share the space.", "Our own script averages the atoms' charges, and gives any maximum of the density on a bond between two like atoms of a non-metal or metalloid to those atoms.", "Electrons between the atoms, as in an electride, count as an atom's unless the density has a maximum there.", "The remaining notes are on the crystal's structure and ground state.", "r²SCAN can give a metal moments that are too large, or that the real one lacks, and can choose the wrong order."], "caution": "The crystal's structure or ground state is in some doubt; see the notes after the results.", "structure": {"cell": {"a": 6.089, "b": 7.562, "c": 8.319, "alpha": 63.94, "beta": 80.16, "gamma": 80.91}, "sites": [["Sc", "1a", 0, 0, 0], ["Sc", "2i", 0.0302, 0.2059, 0.3412], ["Sc", "2i", 0.1837, 0.6414, 0.3594], ["Sc", "2i", 0.2461, 0.5859, 0.0011], ["Sc", "2i", 0.2835, 0.353, 0.7651], ["Sc", "2i", 0.4443, 0.0582, 0.1565], ["Sc", "2i", 0.4899, 0.7676, 0.5694], ["Ni", "2i", 0.185, 0.0743, 0.6691]], "relaxed_in": "r²SCAN", "starting_structure": "a calculated one from the Alexandria database"}, "values": {"mean_charges_e": {"Sc": 0.48, "Ni": -3.09}, "charges_of_unlike_sites_e": {"Sc1": 0.95, "Sc2": 0.48, "Sc3": 0.43, "Sc4": 0.35, "Sc5": 0.48, "Sc6": 0.16, "Sc7": 0.71}, "mean_basin_volumes_Å3": {"Sc": 20.7, "Ni": 34.1}}, "ground_state": {"method": "r²SCAN", "program": "our DFT code", "energy_above_hull_meV_per_atom": 85, "magnetic_order": "antiferromagnetic", "kind_of_order_is_decided_in_this_method": false}, "notes_on_the_results": {"notes": ["The remaining notes are on the crystal's structure and ground state.", "The magnetic order is undecided, since the lowest states are too close to rank with confidence."]}, "run_times": {"this_property": ["Our DFT code, r²SCAN single point with Bader charges, with its SCF unconverged (30 atoms, 144 k-points, spin-polarised): 45 min on 16 vCPUs (Intel Xeon).", "Our DFT code, r²SCAN single point with Bader charges (30 atoms, 144 k-points, spin-polarised): 38 min on 32 vCPUs (Intel Xeon).", "Together these used 32 vCPU-hours."]}}